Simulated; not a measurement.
{"formula": "C7H12Cl3CuNO", "space_group": "P-1", "property": "Bader charges", "method": {"name": "r²SCAN+rVV10, with Bader's analysis of the density", "program": "our DFT code", "known_error": "In our tests on over 100 crystals, our DFT code's and VASP's mean charges of an element differed by 0.01 e in the median, and by about 0.3 e at most, in perchlorates, where our DFT code's match a calculation with all the electrons."}, "notes": ["Sites are numbered by element in the order of the structure's list, and are given only where an element's atoms differ by 0.05 e or more.", "A Bader charge is not an oxidation state: in a salt it's usually smaller, and in an alloy it also counts how the atoms share the space.", "Our own script averages the atoms' charges, and gives any maximum of the density on a bond between two like atoms of a non-metal or metalloid to those atoms.", "The remaining notes are on the crystal's structure and ground state.", "r²SCAN binds monovalent Cu in oxides too weakly against divalent Cu and the metal, by about 0.1 eV for each Cu atom in our test against measurement. So it makes Cu₂O unstable against CuO and Cu, though the real one is stable. r²SCAN binds monovalent Cu in halides too weakly against divalent Cu and the metal, by 0.3 to 0.5 eV for each Cu atom in our tests against measurement. So it makes the real CuCl, CuBr and CuI unstable, and halides with less Cu too stable.", "Without a U, the gap in r²SCAN+rVV10 of a compound with moments on an open d shell can be several times too narrow.", "r²SCAN+rVV10 can choose the wrong magnetic order, or give one to a crystal that really has none."], "structure": {"cell": {"a": 8.521, "b": 8.73, "c": 8.755, "alpha": 60.28, "beta": 87.5, "gamma": 74.07}, "sites": [["N", "2i", 0.2244, 0.4269, 0.388], ["H", "2i", 0.0019, 0.9373, 0.1481], ["H", "2i", 0.0591, 0.7262, 0.6561], ["H", "2i", 0.0893, 0.9633, 0.7238], ["H", "2i", 0.0979, 0.8591, 0.3593], ["H", "2i", 0.0992, 0.328, 0.2054], ["H", "2i", 0.13, 0.1041, 0.392], ["H", "2i", 0.1633, 0.2335, 0.8728], ["H", "2i", 0.2454, 0.4765, 0.2571], ["H", "2i", 0.3218, 0.4618, 0.7307], ["H", "2i", 0.3568, 0.5833, 0.4062], ["H", "2i", 0.433, 0.0111, 0.1571], ["H", "2i", 0.4369, 0.0043, 0.3403], ["Cu", "2i", 0.4237, 0.7546, 0.873], ["C", "2i", 0.0204, 0.0923, 0.7182], ["C", "2i", 0.0734, 0.2512, 0.3416], ["C", "2i", 0.1141, 0.2304, 0.6368], ["C", "2i", 0.1382, 0.3038, 0.4576], ["C", "2i", 0.1807, 0.289, 0.7337], ["C", "2i", 0.27, 0.4158, 0.656], ["C", "2i", 0.2909, 0.4836, 0.4801], ["O", "2i", 0.4305, 0.0859, 0.212], ["Cl", "2i", 0.2891, 0.5382, 0.9879], ["Cl", "2i", 0.359, 0.8338, 0.083], ["Cl", "2i", 0.3871, 0.802, 0.5945]], "relaxed_in": "r²SCAN+rVV10", "starting_structure": "a measured one from the Crystallography Open Database"}, "values": {"mean_charges_e": {"N": -1.36, "H": 0.21, "Cu": 1.06, "C": 0.13, "O": -1.2, "Cl": -0.64}, "charges_of_unlike_sites_e": {"H1": 0.04, "H2": 0.07, "H3": 0.05, "H4": 0.04, "H5": 0.06, "H6": 0.08, "H7": 0.09, "H8": 0.5, "H9": 0.14, "H10": 0.15, "H11": 0.62, "H12": 0.62, "C1": -0.02, "C2": -0.03, "C3": 0.03, "C4": 0.5, "C5": -0.03, "C6": 0.03, "C7": 0.45}, "mean_basin_volumes_Å3": {"N": 13.1, "H": 5.1, "Cu": 11.6, "C": 9.9, "O": 17.4, "Cl": 30.5}}, "ground_state": {"method": "r²SCAN+rVV10", "program": "our DFT code", "energy_above_hull_meV_per_atom": 101, "magnetic_order": "antiferromagnetic"}, "notes_on_the_results": {"notes": ["The basins leave out 2% of the cell, where the density is under 0.001 electrons per bohr³."]}, "run_times": {"this_property": ["Our DFT code, r²SCAN+rVV10 single point with Bader charges (100 atoms, 48 k-points, spin-polarised): 6.0 min on 16 vCPUs (AMD EPYC)."]}}